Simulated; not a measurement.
{"formula": "Er2YbS4", "space_group": "Pnma", "property": "band gap", "method": {"name": "HSE06, without phonons or spin–orbit coupling", "program": "our DFT code", "known_error": "In our tests on two compounds of divalent ytterbium, HSE06's gap without spin–orbit coupling was 0.3 and 0.85 eV narrower than the measured one."}, "notes": ["Real 4f levels can lie within the gap, and absorb light below it.", "HSE06 with spin–orbit coupling isn't set up here for magnets.", "Spin–orbit coupling, which is left out, may change this gap.", "The remaining notes are on the crystal's structure and ground state.", "Er is calculated as trivalent, with its 4f electrons held in the core, so their moment and levels are left out. Its PAW file is pslibrary's, regenerated with an added f projector that was set by agreement with VASP.", "r²SCAN binds trivalent Yb too weakly, by about 0.6 eV for each Yb atom beyond its usual error, and divalent YbCl₂ by 0.4, in our tests against measurement.", "The ground state's values with spin–orbit coupling are our DFT code's without it, plus the changes that VASP finds in r²SCAN, since our DFT code can't add it with our PAW files that hold 4f electrons in the core."], "caution": "Some of these results are doubtful; see the notes after them.", "structure": {"cell": {"a": 12.796, "b": 3.832, "c": 12.935}, "sites": [["Er", "4c", 0.1086, 0.25, 0.0814], ["Er", "4c", 0.1462, 0.25, 0.702], ["Yb", "4c", 0.3695, 0.25, 0.9167], ["S", "4c", 0.0331, 0.25, 0.8813], ["S", "4c", 0.2165, 0.25, 0.2637], ["S", "4c", 0.2548, 0.25, 0.5233], ["S", "4c", 0.472, 0.25, 0.1157]], "relaxed_in": "r²SCAN", "starting_structure": "a calculated one from the Materials Project"}, "values": {"band_gap_eV": 0.92, "gap_type": "direct", "valence_top_at": "Γ", "conduction_bottom_at": "Γ", "least_direct_gap_eV": 0.92, "band_gap_with_spin_orbit_eV": null}, "ground_state": {"method": "r²SCAN", "program": "our DFT code", "energy_above_hull_meV_per_atom": 0, "band_gap_eV": 0.0, "band_gap_with_spin_orbit_eV": 0.0, "magnetic_order_without_the_4f_moments_of_Er": "ferromagnetic", "kind_of_order_is_decided_in_this_method": false}, "notes_on_the_results": {"notes": ["HSE06 loses the moments that r²SCAN has, so its result is for a state without any.", "The structure was relaxed as a metal's, since r²SCAN leaves it no gap.", "The remaining notes are on the crystal's structure and ground state.", "The magnetic order is undecided, since no order with opposed spins was tried. DFT often gives a metal weak moments, outside its 4f shells, that the real one lacks, so this one's may not be real. In the real crystal, ordered 4f spins can induce such weak moments, and set their order.", "r²SCAN puts ytterbium's filled 4f states too high, which often closes a gap, and then makes its magnetic order unreliable. In that functional the crystal's electrons nearly fill whole bands, so the real one may well be a semiconductor.", "Spin–orbit coupling takes the ground state's density of states at the Fermi level from 0.35 to 0.74 per eV per atom. So large a change may come from a sharp peak, and is then unreliable.", "Its moment on Yb probably comes from its 4f states lying too high, since divalent Yb has none."]}, "run_times": {"this_property": ["Our DFT code, HSE06 single point with band energies, 2 runs (28 atoms, 24 k-points, spin-polarised): 18 min (bands at 4 k-points) and 25 min (bands at 8 k-points) on 32 vCPUs (AMD EPYC)."]}}